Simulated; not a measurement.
{"formula": "Cs2NaFeCl6", "space_group": "Fm-3m", "property": "the electronic and static permittivities, Born charges and optical vibrations at Γ", "method": {"name": "the dielectric response, starting from the crystal as relaxed in r²SCAN", "program": "our DFT code", "run_in": "r²SCAN, with HSE06's ε∞", "as_run": ["Our DFT code calculated the vibrations at Γ and the Born charges in r²SCAN, from the forces and the Berry phases with atoms moved, for the relaxed crystal, in its magnetic order and averaged over that order's domains. Perturbation theory here doesn't take that functional with spin, so the electronic permittivity is HSE06's, on the same structure. In our tests HSE06's electronic permittivity was 5% below the measured one in MnO, and 7 to 25% below PBEsol+U's in four oxides."], "by_quantity": ["birefringence: HSE06, on the structure from r²SCAN, of the electrons alone, at long wavelengths; in size", "electronic permittivity: HSE06, on the structure from r²SCAN", "refractive index: HSE06, on the structure from r²SCAN, of the electrons alone, at long wavelengths"], "in_general": "Perturbation theory gives the electronic permittivity and, except in most magnets, the Born charges. Where it can't take the ground state's functional, another stands in. Harmonic vibrations give the ions' part. Against measurements, r²SCAN's electronic permittivity was typically 5% off (HSE06's 2%), at worst 31% high or 66% low, and the top frequency 3%. Across 120 crystals, r²SCAN's static permittivity was typically 4% off below 20, and 21% above. Our DFT code gives the electrons' response and force constants. A repeat uses VASP. Our own scripts take slopes where runs give only forces or Berry phases, impose symmetry and sum rules, find the modes, and apply Gonze and Lee's formulas."}, "notes": ["Our DFT code calculated the vibrations at Γ and the Born charges in r²SCAN, from the forces and the Berry phases with atoms moved, for the relaxed crystal, in its magnetic order and averaged over that order's domains. Perturbation theory here doesn't take that functional with spin, so the electronic permittivity is HSE06's, on the same structure. In our tests HSE06's electronic permittivity was 5% below the measured one in MnO, and 7 to 25% below PBEsol+U's in four oxides."], "structure": {"cell": {"a": 10.363}, "sites": [["Cs", "8c", 0.25, 0.25, 0.25], ["Na", "4a", 0, 0, 0], ["Fe", "4b", 0.5, 0.5, 0.5], ["Cl", "24e", 0.2682, 0, 0]], "relaxed_in": "r²SCAN", "starting_structure": "a measured one from the Crystallography Open Database"}, "values": {"electronic_permittivity": "2.96 (in HSE06, on the structure from r²SCAN)", "static_permittivity": 7.8, "refractive_index": "1.721 (in HSE06, on the structure from r²SCAN)", "birefringence": "0 (in HSE06, on the structure from r²SCAN)", "lowest_optical_vibration_at_Γ_in_cm⁻¹": "53 (in r²SCAN)", "highest_vibration_at_Γ_without_the_longitudinal_shift_in_cm⁻¹": "287 (in r²SCAN)", "highest_vibration_at_Γ_with_the_longitudinal_shift_in_cm⁻¹": 293}, "notes_on_the_results": {"notes": ["Electronic permittivity ε∞, with the ions held: 2.96. Well below the gap and above the vibrations, the mean gives a refractive index of 1.721.", "Born charges in e, as means over directions: Cs +1.31, Na +1.46, Fe +3.26, Cl −1.22 (principal values −2.03, −0.82 and −0.82).", "Static permittivity, with the ions free and the cell held: 7.82. Of the 4.86 that the ions add to the mean, 2.60 comes from the vibration at 130 cm⁻¹ (kinetic energy 54% Na and 37% Cl), 1.27 from that at 69 cm⁻¹ (52% Cs, 31% Cl and 12% Fe) and 0.98 from that at 245 cm⁻¹ (63% Cl and 37% Fe). The polar vibrations' mean frequency, weighted by what each adds and taken over inverse squares, is 106 cm⁻¹.", "Optical vibrations at Γ, without the longitudinal shift, in cm⁻¹: 53 (×3), 58 (×3), 69* (×3), 110 (×3), 130* (×3), 160 (×3), 171 (×2), 190* (×3), 245* (×3), 287. Those marked * are infrared-active. The lowest one's kinetic energy is 99% Cs, and the highest one's 100% Cl. With the field that a long polar wave brings, the highest frequency in any direction is 293 cm⁻¹, and that vibration's kinetic energy is 56% Cl and 40% Fe.", "For comparison, the crystal was relaxed again and calculated wholly in PBEsol, with a U of 3.5 eV on Fe. Its volume there is 2.4% smaller. That gives a mean electronic permittivity of 3.40 and a static one of 8.59, with the lowest vibration at 47 cm⁻¹."]}, "run_times": {"this_calculation": ["Our DFT code, r²SCAN finite-difference Γ-point phonons with their ground state (20 atoms, 36 k-points, spin-polarised): 14 min on 16 vCPUs (Intel Xeon).", "Our DFT code, r²SCAN single point with Berry-phase polarisation, 5 runs (20 atoms, 48 k-points, spin-polarised): 2.6 to 5.5 min each on 4 vCPUs, summing to 24 min.", "Our DFT code, r²SCAN single point with Berry-phase polarisation, 8 runs (20 atoms, 48 k-points, spin-polarised): 77 s to 2.4 min each on 16 vCPUs, summing to 14 min.", "Our DFT code, HSE06 single point (20 atoms, 8 k-points, spin-polarised): 28 s on 16 vCPUs (AMD EPYC).", "Our DFT code, HSE06 DFPT permittivity and Born charges with their ground state (20 atoms, 8 k-points, spin-polarised): 6.2 min on 32 vCPUs (AMD EPYC).", "Our DFT code, PBEsol+U single point, 2 runs (20 atoms, spin-polarised): 15 s (72 k-points) and 42 s (36 k-points) on 4 vCPUs.", "Our DFT code, PBEsol+U relaxation (20 atoms, 36 k-points, spin-polarised, 5 steps): 10 s on 16 vCPUs (Intel Xeon).", "Our DFT code, PBEsol+U single point with band energies, 2 runs (20 atoms, 72 k-points, spin-polarised): 11 s (bands at 34 k-points) and 49 s (bands at 29 k-points) on 16 vCPUs.", "Our DFT code, PBEsol+U DFPT Γ-point phonons, permittivity and Born charges with their ground state (20 atoms, 36 k-points, 144-point k-mesh for the field's response in a reduced basis, spin-polarised): 8.6 min on 16 vCPUs (AMD EPYC).", "Together these used 15 vCPU-hours."]}}